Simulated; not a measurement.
{"material": "amorphous Si₅₁Al₃₄La₁₅ oxynitride with 39% N", "nominal_atomic_percent": {"Al": 13.77, "La": 6.08, "N": 23.2, "O": 36.29, "Si": 20.66}, "how_its_cells_were_made": "The learned potential PET-MAD-S 1.6 cooled 6 melts of about 98 atoms (starting temperature 3700 to 4200 K) at 82 to 92 K/ps, with its pressure corrected to DFT's, to 45% of their starting temperature, and then to 300 K in a few ps. VASP, in r²SCAN+rVV10 without spin, then relaxed each glass's atoms and volume at 0 K. Springs kept the hot anions from pairing. So fast a quench leaves more disorder than a real glass has, and the composition may really crystallise or unmix.", "cell": "Number 2 of 6. One cell's values scatter about the glass's.", "atoms_in_the_cell": {"Al": 14, "La": 6, "N": 22, "O": 35, "Si": 19}, "structure": {"method": "A learned potential's quench, last relaxed in r²SCAN+rVV10 by our DFT code.", "cubic_cell_side_angstrom": 10.443, "positions_angstrom": {"Al": [[9.75, 8.8, 9.2], [5.74, 0.13, 1.2], [4.09, 10.33, 3.81], [5.41, 9.0, 6.4], [6.25, 8.35, 3.63], [5.42, 4.19, 6.42], [0.16, 6.68, 4.48], [8.81, 0.33, 7.91], [3.83, 2.97, 2.04], [0.36, 8.69, 6.76], [0.41, 1.71, 6.28], [2.49, 5.15, 5.42], [0.25, 7.43, 1.29], [9.23, 5.04, 2.66]], "La": [[3.51, 6.31, 1.69], [2.9, 9.99, 8.24], [7.11, 1.34, 4.55], [0.54, 10.0, 3.94], [2.68, 3.49, 8.65], [7.23, 5.7, 9.29]], "N": [[7.65, 2.16, 2.2], [8.97, 1.55, 6.46], [0.8, 5.63, 5.95], [6.5, 2.65, 6.87], [8.92, 8.96, 7.53], [7.33, 4.93, 2.35], [6.95, 8.99, 5.31], [10.11, 0.16, 9.17], [2.71, 5.87, 8.42], [4.85, 8.07, 7.98], [9.08, 4.3, 0.69], [8.75, 4.39, 6.63], [1.52, 2.16, 4.78], [2.08, 0.27, 0.04], [6.45, 4.76, 5.0], [9.31, 7.93, 0.28], [4.87, 6.71, 10.12], [9.84, 8.22, 5.22], [0.08, 5.1, 8.77], [4.18, 8.98, 5.0], [5.35, 5.11, 7.96], [4.95, 1.73, 1.3]], "O": [[2.15, 4.71, 3.77], [8.68, 3.1, 8.8], [2.13, 8.35, 6.61], [10.43, 6.4, 2.64], [3.66, 6.4, 5.59], [1.83, 7.63, 4.13], [0.79, 10.43, 6.44], [4.72, 4.3, 2.86], [6.97, 8.14, 10.0], [8.79, 0.16, 3.38], [0.7, 3.19, 7.2], [5.44, 6.75, 3.31], [5.61, 9.98, 2.91], [8.91, 5.79, 4.35], [0.7, 7.87, 8.54], [2.68, 0.04, 2.81], [3.44, 8.52, 1.33], [6.56, 3.58, 0.03], [7.78, 6.76, 6.51], [4.27, 1.5, 4.6], [5.19, 0.2, 7.12], [0.64, 2.63, 9.95], [7.44, 8.07, 2.34], [2.14, 2.76, 2.2], [3.9, 3.8, 0.3], [10.11, 0.99, 1.33], [3.63, 3.73, 5.95], [2.88, 1.59, 7.04], [5.06, 9.77, 10.2], [7.25, 0.76, 8.63], [10.18, 3.63, 3.26], [0.94, 8.96, 1.81], [4.89, 2.06, 8.98], [7.62, 10.22, 0.98], [1.41, 6.55, 0.27]], "Si": [[4.33, 6.37, 8.47], [3.08, 2.16, 5.53], [1.3, 3.33, 3.47], [5.15, 2.75, 0.02], [9.87, 3.77, 9.75], [8.61, 0.85, 1.91], [5.97, 1.37, 7.91], [7.89, 8.52, 0.89], [7.63, 3.61, 1.35], [2.97, 7.83, 5.3], [10.42, 4.68, 7.02], [5.36, 8.28, 9.65], [1.26, 6.38, 9.08], [6.02, 5.18, 3.38], [0.53, 0.97, 10.35], [8.33, 8.28, 6.06], [7.93, 5.42, 5.56], [8.2, 2.89, 7.21], [2.36, 9.7, 1.38]]}}, "density": {"method": "The volume that VASP's r²SCAN+rVV10 gave after the learned potential's quench.", "known_error": "It was 4% from the measured density (root mean square) in 45 oxide glasses and dense films.", "g_per_cm3": 3.81}, "thermal_conductivity": {"method": "Calculated by the harmonic theory of Allen and Feldman, in r²SCAN+rVV10 without spin, by our plane-wave PAW DFT code. That relaxed the cell's atoms again at its volume, to 0.003 eV/Å, and found its force constants by perturbation theory, at 500 eV and Γ. They were interpolated to 4×4×4 wavevectors, with the long-ranged forces of the Born charges. A mode's diffusivity sums its couplings to the others by the heat flux, and we gave that sum's delta function a Gaussian's standard deviation of 1.6 meV, which is four spacings of the lower half of the modes. The modes have Bose–Einstein statistics, and the structure is frozen at every temperature. Anharmonicity, the long free paths of sound waves, any electrons' heat and a film's interfaces are left out.", "known_error": "It usually reads low, and it failed its check on films. For about 55 bulk oxide glasses at room temperature, it gave a median 0.8 of the measured value, and 0.65 to 1.1 for eight in ten. About a quarter of those were measured as diffusivities, which we multiplied by our own heat capacities. For 19 oxide and nitride films the median was 0.8 too, but that range was 0.5 to 1.6, and it predicted the changes between one laboratory's films no better than assuming none. In–Zn and In–Ga–Zn oxides read 0.45 to 0.75, and no oxide of Hf or Zr could be checked. Other temperatures are nearly unchecked, and the cold values can be much lower still, as Si₃N₄'s was at 100 K.", "at_300_k_w_per_m_k": 1.07, "along_x_y_and_z_at_300_k_w_per_m_k": [1.06, 1.11, 1.03], "by_temperature_w_per_m_k": {"100 K": 0.433, "150 K": 0.667, "200 K": 0.843, "250 K": 0.973, "300 K": 1.07, "400 K": 1.2, "500 K": 1.27, "600 K": 1.32}}, "dielectric_response": {"method": "Perturbation theory in r²SCAN+rVV10 by our DFT code, on a shifted 2×2×2 mesh, with the ions' part from the harmonic modes at Γ. One soft mode can dominate that part in a cell.", "known_error": "These weren't themselves checked against measurements. In 356 oxide cells both constants were a median 2% above those of a method in VASP, whose static constant erred by about 25% against measured oxides. That one was 1.6 to 1.8 times too high for five of nine films with much La or Zr, and only 0.4 to 0.6 of the four highest measured constants, those of Nb₂O₅, SrTa₂O₆, LaLuO₃ and a bismuth borate.", "electronic_dielectric_constant": 3.6, "static_dielectric_constant": 12.0, "mean_born_charges_e": {"Al": 2.79, "La": 4.07, "N": -2.35, "O": -2.04, "Si": 3.15}}, "run_times": ["r²SCAN+rVV10 relaxation, perturbation theory with a field and Allen–Feldman sums in our DFT code (96 atoms): 409 s on 16 vCPUs (AMD EPYC)."]}